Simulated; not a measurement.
{"material": "amorphous Si₀.₆Al₀.₄O₁.₈ on monolayer MoS₂", "family": "amorphous insulators on monolayer channels", "design": {"channel": "MoS2", "host": "Si", "guest": "Al", "share": 0.4, "nitrogen": 0}, "what": "one periodic stack of amorphous Si₀.₆Al₀.₄O₁.₈ and monolayer MoS₂, with two interfaces", "formula": "Al18Mo12H8O85S24Si27", "method": "A stack is periodic, with one perfect trigonal prismatic sheet of 12 formula units between the two faces of a film of the insulator. The film was melted and quenched alone by the learned potential PET-MAD, with every mass set to 25 u, and four hydrogens on each face, which extra anions balance (two H₂O in an oxide). Restraints kept it within 21 Å, the anions apart, and each hydrogen on an anion near its face. That potential, with D3's dispersion, laid the sheet on the film and set the stack's height. Then r²SCAN+rVV10 relaxed its atoms for up to about eight steps at Γ, and r²SCAN at one other k-point lined up the sheet and the film's middle by the potentials at their atoms. The insulator's edges are medians over 6 cells of the glass alone, which PET-MAD quenched and r²SCAN relaxed. They are from PBE0 with 1/ε∞ of exact exchange, in one snapshot of PET-MAD's zero-point and 300 K vibrations. The sheet is cut from the 2H crystal, as r²SCAN+rVV10 relaxes that. Its edges are the free sheet's in HSE06, each moved as spin–orbit coupling moves r²SCAN's. The code is our DFT code, but for the crystal, the spin–orbit shifts and the glass's ε∞, which are VASP's.", "check_against_measurements": {"summary": "This method failed its check, against 20 barriers for holes by photoemission on MoS₂ and WS₂ of one or more layers. A change of insulator was 1.31 eV off (root mean square), where 0.5 was allowed and predicting no change gives 1.28. The values were 1.0 eV off, and the worst, one each of TiO₂ and ZnO, 2.5 eV. Three changes of channel on silica were 0.95 eV off, against 0.57. Six conduction edges by internal photoemission were from 0.4 eV too low to 1.4 eV too high. These figures are from before hydrogen was tethered to the anions in the melt. The channel's gap, which the barrier for electrons subtracts, is unchecked, as are the density, the permittivity and the bonds.", "properties": {}}, "caveats": ["The barriers rest on the dipoles of the film's faces, which the potential and the assumed amount of hydrogen set, and the standard errors leave that out. The potential feels no long-range field, and nothing keeps a film unpolarised. So a stack's barriers are for the film's middle, between faces whose own can differ by 2 eV. An insulator that is grown on a sheet may meet it quite differently, and its screening of the sheet's gap isn't included.", "A stack has a gap if r²SCAN gives it over 0.3 eV at its one k-point. The others are averaged in, and the mean is unsound if they are the majority.", "By our own rule, a cell is partly crystallised if its cations' strongest Bragg peak is over half a perfect crystal's. Glassy ones have 0.15 to 0.4 of it, and some lie between.", "The hybrid's gaps of these glasses can miss those of real films by about 2 eV either way. Silica's is 9.9 eV against a measured 8.9 (Afanas'ev and Stesmans, 2000).", "The quick quench leaves defects in some films, such as molecules of water, or silicon with under four anions."], "against_photoemission": "This very pair wasn't compared. In the check's SiO₂ on monolayer MoS₂, the insulator's conduction edge over the channel's valence edge is 1.41 eV above one group's measured value. In the check's SiO₂ on multilayer MoS₂, the insulator's conduction edge over the channel's valence edge is 0.97 eV above one group's measured value. This design may miss by another amount.", "this_stack": {"electron_barrier_ev": 1.847, "hole_barrier_ev": 4.775, "r2scan_gap_at_one_k_point_ev": 2.124}, "mean_of_all_stacks": {"electron_barrier_ev": 2.499, "hole_barrier_ev": 4.121, "percent_with_a_gap": 100.0}, "partly_crystallised": false, "strongest_bragg_peak_of_the_cations": 0.173, "closest_pair_across_without_hydrogen": {"atoms": "S–O", "angstrom": 2.89}, "hydrogens_on_no_anion": 0, "oxygens_with_two_or_more_hydrogens": 0, "silicons_with_under_four_anions": 0, "quench_ps": 13.8, "structure_from_learned_potential": {"lattice_angstrom": [[11.0, 0.0, 0.0], [-5.5, 9.526, 0.0], [0.0, 0.0, 27.526]], "sites_fractional": [["Mo", 0.1614, 0.6582, 0.0556], ["S", 0.8271, 0.3237, 0.9999], ["S", 0.8281, 0.3263, 0.1128], ["Mo", 0.3269, 0.9909, 0.0569], ["S", 0.9943, 0.6582, 0.9989], ["S", 0.9946, 0.6592, 0.1108], ["Mo", 0.1603, 0.1576, 0.0567], ["S", 0.8259, 0.8249, 0.9999], ["S", 0.8285, 0.8253, 0.1127], ["Mo", 0.3266, 0.4906, 0.0569], ["S", 0.9942, 0.1581, 0.0002], ["S", 0.9939, 0.1584, 0.113], ["Mo", 0.4946, 0.8251, 0.0567], ["S", 0.1608, 0.4902, 0.9999], ["S", 0.1596, 0.492, 0.1128], ["Mo", 0.4933, 0.324, 0.0569], ["S", 0.1623, 0.9929, 0.9999], ["S", 0.1596, 0.9906, 0.1129], ["Mo", 0.6605, 0.6579, 0.0569], ["S", 0.3272, 0.3243, 0.0004], ["S", 0.3265, 0.3241, 0.1134], ["Mo", 0.8275, 0.9919, 0.0566], ["S", 0.4936, 0.6575, 0.001], ["S", 0.494, 0.6581, 0.1134], ["Mo", 0.6607, 0.1578, 0.0569], ["S", 0.329, 0.8259, 0.9999], ["S", 0.327, 0.824, 0.1127], ["Mo", 0.827, 0.4912, 0.0557], ["S", 0.4929, 0.1568, 0.001], ["S", 0.4937, 0.1578, 0.1135], ["Mo", 0.9946, 0.8257, 0.0555], ["S", 0.659, 0.4911, 0.0001], ["S", 0.6614, 0.4916, 0.1129], ["Mo", 0.9939, 0.3243, 0.0565], ["S", 0.6609, 0.9919, 0.0003], ["S", 0.6614, 0.9918, 0.1133], ["Si", 0.9666, 0.8451, 0.4739], ["O", 0.1695, 0.0672, 0.3358], ["O", 0.1123, 0.0539, 0.7977], ["Si", 0.9478, 0.6289, 0.3566], ["O", 0.5886, 0.84, 0.4286], ["O", 0.0724, 0.5979, 0.3502], ["O", 0.9701, 0.7372, 0.6305], ["O", 0.057, 0.22, 0.3944], ["Al", 0.249, 0.0228, 0.8094], ["Al", 0.8199, 0.5107, 0.4616], ["O", 0.4185, 0.4846, 0.5051], ["O", 0.3413, 0.7197, 0.8492], ["Al", 0.9961, 0.9996, 0.5657], ["Si", 0.6803, 0.0048, 0.4168], ["O", 0.9018, 0.1106, 0.5655], ["O", 0.1844, 0.1754, 0.7146], ["O", 0.4891, 0.1628, 0.337], ["Si", 0.0412, 0.0529, 0.7469], ["Si", 0.0682, 0.9065, 0.321], ["O", 0.4064, 0.1301, 0.5222], ["Si", 0.5616, 0.7877, 0.5562], ["Al", 0.3031, 0.0005, 0.4739], ["Si", 0.1278, 0.5353, 0.3074], ["O", 0.7823, 0.9991, 0.3749], ["O", 0.9468, 0.9854, 0.6284], ["O", 0.6125, 0.9508, 0.537], ["O", 0.1869, 0.7553, 0.5867], ["O", 0.2494, 0.6759, 0.28], ["O", 0.6304, 0.3685, 0.6085], ["O", 0.6853, 0.4656, 0.5079], ["O", 0.9986, 0.4439, 0.2721], ["O", 0.2088, 0.9005, 0.2918], ["Si", 0.2764, 0.3803, 0.4797], ["O", 0.2524, 0.9641, 0.6614], ["Si", 0.5346, 0.5118, 0.7952], ["O", 0.3225, 0.7617, 0.6652], ["O", 0.7055, 0.6904, 0.3519], ["O", 0.2972, 0.4108, 0.4213], ["O", 0.5249, 0.64, 0.8208], ["O", 0.8241, 0.5318, 0.395], ["O", 0.4979, 0.6938, 0.7009], ["O", 0.8096, 0.0863, 0.4611], ["Si", 0.0095, 0.6253, 0.6111], ["Si", 0.2479, 0.8047, 0.2521], ["O", 0.6049, 0.2207, 0.8096], ["O", 0.2433, 0.2231, 0.4947], ["O", 0.6062, 0.2881, 0.902], ["Si", 0.1605, 0.3853, 0.39], ["O", 0.6704, 0.1182, 0.7359], ["O", 0.244, 0.485, 0.6934], ["Si", 0.9219, 0.1236, 0.6263], ["Al", 0.7029, 0.7775, 0.4058], ["O", 0.4406, 0.977, 0.6026], ["Al", 0.6413, 0.5044, 0.3816], ["O", 0.889, 0.8912, 0.43], ["O", 0.5833, 0.3357, 0.4132], ["Si", 0.5542, 0.3009, 0.2935], ["O", 0.5688, 0.8029, 0.898], ["O", 0.5309, 0.4096, 0.8388], ["Al", 0.5078, 0.0462, 0.5465], ["O", 0.6371, 0.7195, 0.5279], ["O", 0.1313, 0.9432, 0.4694], ["O", 0.9112, 0.8825, 0.5223], ["Si", 0.497, 0.3796, 0.623], ["O", 0.9327, 0.3227, 0.7172], ["O", 0.9069, 0.5143, 0.5725], ["O", 0.0545, 0.5497, 0.6505], ["O", 0.8642, 0.5959, 0.3042], ["O", 0.6923, 0.3207, 0.2684], ["O", 0.5187, 0.5326, 0.6359], ["O", 0.1412, 0.7621, 0.2079], ["O", 0.4081, 0.9179, 0.2376], ["O", 0.3992, 0.4257, 0.761], ["Al", 0.7799, 0.7054, 0.2936], ["O", 0.9126, 0.088, 0.7458], ["O", 0.6883, 0.2038, 0.5411], ["O", 0.6278, 0.1144, 0.4079], ["O", 0.9368, 0.8668, 0.2875], ["O", 0.5731, 0.4324, 0.324], ["O", 0.0546, 0.274, 0.6368], ["O", 0.3894, 0.7069, 0.5533], ["Si", 0.4508, 0.6704, 0.8665], ["O", 0.1001, 0.4726, 0.4195], ["Si", 0.3047, 0.873, 0.6325], ["O", 0.4102, 0.2175, 0.2625], ["O", 0.0213, 0.7964, 0.3661], ["Si", 0.0672, 0.4717, 0.4764], ["Al", 0.7752, 0.1068, 0.5234], ["Si", 0.5412, 0.095, 0.7705], ["O", 0.2177, 0.8525, 0.8083], ["Al", 0.9204, 0.8343, 0.6658], ["Al", 0.3186, 0.0896, 0.3058], ["Si", 0.339, 0.6624, 0.7049], ["O", 0.3645, 0.5277, 0.8987], ["O", 0.6806, 0.5682, 0.7664], ["Al", 0.31, 0.3626, 0.7089], ["O", 0.7949, 0.0934, 0.662], ["Al", 0.928, 0.066, 0.414], ["O", 0.1534, 0.6278, 0.501], ["Si", 0.5231, 0.2616, 0.8508], ["O", 0.1719, 0.0652, 0.5711], ["O", 0.9254, 0.6865, 0.4717], ["O", 0.4818, 0.9391, 0.7921], ["Si", 0.2712, 0.7407, 0.5353], ["O", 0.3635, 0.1345, 0.8522], ["Si", 0.8268, 0.1573, 0.7183], ["Si", 0.3028, 0.1871, 0.5434], ["O", 0.2929, 0.6911, 0.7565], ["Al", 0.596, 0.5664, 0.4967], ["Al", 0.8563, 0.4656, 0.2597], ["Al", 0.7341, 0.3881, 0.5569], ["Al", 0.0596, 0.4081, 0.6733], ["O", 0.0057, 0.913, 0.7184], ["Al", 0.3085, 0.1122, 0.6967], ["O", 0.3844, 0.316, 0.5797], ["O", 0.6012, 0.7972, 0.6135], ["Si", 0.3286, 0.8001, 0.8022], ["O", 0.1911, 0.4477, 0.335], ["O", 0.1349, 0.3821, 0.5001], ["O", 0.744, 0.7366, 0.6784], ["O", 0.8816, 0.5587, 0.2062], ["O", 0.3771, 0.0617, 0.4192], ["Si", 0.5226, 0.1764, 0.3971], ["Si", 0.5955, 0.6937, 0.6563], ["O", 0.901, 0.4146, 0.4808], ["O", 0.3537, 0.8929, 0.5081], ["O", 0.4078, 0.2913, 0.6726], ["O", 0.6397, 0.6064, 0.4345], ["O", 0.3947, 0.0941, 0.749], ["O", 0.691, 0.6542, 0.2395], ["H", 0.0403, 0.6849, 0.2074], ["H", 0.4234, 0.9774, 0.2099], ["H", 0.8161, 0.5929, 0.2027], ["H", 0.5918, 0.5901, 0.2392], ["H", 0.6244, 0.2147, 0.9114], ["H", 0.648, 0.7957, 0.9087], ["H", 0.7049, 0.6358, 0.7403], ["H", 0.3881, 0.4558, 0.8924]]}, "structure_after_r2scan": {"lattice_angstrom": [[11.0, 0.0, 0.0], [-5.5, 9.526, 0.0], [0.0, 0.0, 27.526]], "sites_fractional": [["Mo", 0.1797, 0.652, 0.0559], ["S", 0.845, 0.3175, 0.0002], ["S", 0.8465, 0.3204, 0.1139], ["Mo", 0.345, 0.9844, 0.0571], ["S", 0.0123, 0.6517, 0.9991], ["S", 0.0135, 0.6523, 0.1113], ["Mo", 0.1793, 0.1522, 0.0568], ["S", 0.8443, 0.8188, 0.0001], ["S", 0.8472, 0.8187, 0.1137], ["Mo", 0.3456, 0.4852, 0.0571], ["S", 0.0121, 0.1519, 0.0004], ["S", 0.013, 0.1526, 0.1138], ["Mo", 0.513, 0.8191, 0.0572], ["S", 0.1791, 0.4842, 0.9999], ["S", 0.1789, 0.4862, 0.1135], ["Mo", 0.5121, 0.3187, 0.0573], ["S", 0.1801, 0.9862, 0.9998], ["S", 0.1779, 0.9847, 0.1134], ["Mo", 0.6792, 0.652, 0.0575], ["S", 0.3463, 0.3192, 0.0001], ["S", 0.3453, 0.3185, 0.1139], ["Mo", 0.8459, 0.9856, 0.0573], ["S", 0.513, 0.6523, 0.0011], ["S", 0.5122, 0.6519, 0.1141], ["Mo", 0.6795, 0.1519, 0.0577], ["S", 0.3474, 0.8194, 0.9998], ["S", 0.3451, 0.8175, 0.1135], ["Mo", 0.8453, 0.4852, 0.0563], ["S", 0.5122, 0.1508, 0.0014], ["S", 0.5114, 0.1512, 0.1142], ["Mo", 0.0127, 0.8191, 0.056], ["S", 0.6778, 0.4855, 0.0003], ["S", 0.6794, 0.4849, 0.1137], ["Mo", 0.0123, 0.3189, 0.057], ["S", 0.6796, 0.9861, 0.0007], ["S", 0.6794, 0.9852, 0.1143], ["Si", 0.9574, 0.8383, 0.4746], ["O", 0.1753, 0.0761, 0.3371], ["O", 0.1026, 0.0504, 0.7979], ["Si", 0.9514, 0.6383, 0.3556], ["O", 0.5786, 0.8336, 0.4316], ["O", 0.0755, 0.6063, 0.3497], ["O", 0.9654, 0.7387, 0.6293], ["O", 0.0386, 0.2187, 0.3921], ["Al", 0.2387, 0.0192, 0.8105], ["Al", 0.802, 0.5005, 0.4591], ["O", 0.4093, 0.4857, 0.5023], ["O", 0.335, 0.7175, 0.8483], ["Al", 0.9902, 0.0002, 0.5659], ["Si", 0.6688, 0.9976, 0.4194], ["O", 0.8953, 0.1103, 0.5657], ["O", 0.1761, 0.1731, 0.7147], ["O", 0.4925, 0.1704, 0.3392], ["Si", 0.0333, 0.0503, 0.747], ["Si", 0.0726, 0.916, 0.3219], ["O", 0.3981, 0.1282, 0.5237], ["Si", 0.5544, 0.7863, 0.556], ["Al", 0.2969, 0.0017, 0.4744], ["Si", 0.1288, 0.5423, 0.3066], ["O", 0.7685, 0.9865, 0.3774], ["O", 0.9408, 0.9859, 0.6285], ["O", 0.6062, 0.95, 0.5369], ["O", 0.1804, 0.7541, 0.5859], ["O", 0.2535, 0.6832, 0.2805], ["O", 0.6217, 0.3649, 0.6089], ["O", 0.6727, 0.461, 0.5082], ["O", 0.0002, 0.4543, 0.271], ["O", 0.2122, 0.907, 0.2934], ["Si", 0.2664, 0.377, 0.4784], ["O", 0.2454, 0.9627, 0.6608], ["Si", 0.5265, 0.5114, 0.7935], ["O", 0.3151, 0.7589, 0.6643], ["O", 0.708, 0.6967, 0.3516], ["O", 0.2838, 0.4004, 0.4196], ["O", 0.5199, 0.6417, 0.8183], ["O", 0.8273, 0.5408, 0.3932], ["O", 0.4918, 0.6938, 0.7006], ["O", 0.8022, 0.0832, 0.4621], ["Si", 0.0019, 0.6244, 0.6103], ["Si", 0.2508, 0.8119, 0.2527], ["O", 0.5985, 0.2202, 0.809], ["O", 0.2358, 0.2211, 0.4946], ["O", 0.5972, 0.2947, 0.9013], ["Si", 0.1498, 0.3831, 0.3885], ["O", 0.6642, 0.118, 0.7356], ["O", 0.237, 0.4849, 0.693], ["Si", 0.916, 0.1238, 0.6266], ["Al", 0.6983, 0.7806, 0.4053], ["O", 0.4342, 0.9748, 0.6024], ["Al", 0.6465, 0.5142, 0.3804], ["O", 0.8847, 0.8906, 0.431], ["O", 0.6023, 0.3458, 0.4154], ["Si", 0.5563, 0.3073, 0.2944], ["O", 0.5679, 0.8126, 0.8936], ["O", 0.5239, 0.4088, 0.8363], ["Al", 0.5011, 0.0449, 0.5466], ["O", 0.6293, 0.7158, 0.5285], ["O", 0.1233, 0.9314, 0.4706], ["O", 0.9062, 0.8812, 0.5231], ["Si", 0.49, 0.3802, 0.623], ["O", 0.9283, 0.3212, 0.7172], ["O", 0.898, 0.5133, 0.5719], ["O", 0.046, 0.5479, 0.6495], ["O", 0.8685, 0.6077, 0.3032], ["O", 0.6963, 0.33, 0.2704], ["O", 0.5145, 0.5343, 0.6351], ["O", 0.1421, 0.7713, 0.2096], ["O", 0.4108, 0.9265, 0.2392], ["O", 0.3896, 0.4245, 0.7599], ["Al", 0.7845, 0.7174, 0.2932], ["O", 0.9038, 0.0836, 0.7449], ["O", 0.6803, 0.2027, 0.5413], ["O", 0.6167, 0.1071, 0.4106], ["O", 0.941, 0.879, 0.2889], ["O", 0.5692, 0.435, 0.3257], ["O", 0.0492, 0.2743, 0.6367], ["O", 0.3823, 0.7059, 0.5527], ["Si", 0.45, 0.6744, 0.8651], ["O", 0.0947, 0.4742, 0.4186], ["Si", 0.2978, 0.8712, 0.6321], ["O", 0.4135, 0.2216, 0.2635], ["O", 0.0246, 0.8049, 0.3668], ["Si", 0.058, 0.4704, 0.4753], ["Al", 0.7685, 0.1067, 0.5241], ["Si", 0.5342, 0.0946, 0.7701], ["O", 0.2098, 0.8505, 0.808], ["Al", 0.9153, 0.8345, 0.6653], ["Al", 0.3224, 0.0954, 0.3068], ["Si", 0.3326, 0.6616, 0.7047], ["O", 0.3676, 0.5339, 0.8981], ["O", 0.67, 0.564, 0.7631], ["Al", 0.2992, 0.3597, 0.7085], ["O", 0.788, 0.0946, 0.6614], ["Al", 0.9194, 0.0634, 0.4146], ["O", 0.1454, 0.6256, 0.5008], ["Si", 0.5166, 0.2622, 0.8498], ["O", 0.1662, 0.0689, 0.5723], ["O", 0.9066, 0.6774, 0.4729], ["O", 0.4742, 0.9381, 0.7912], ["Si", 0.2644, 0.74, 0.5344], ["O", 0.3575, 0.1335, 0.851], ["Si", 0.8199, 0.1564, 0.7183], ["Si", 0.2966, 0.1887, 0.5438], ["O", 0.2849, 0.6906, 0.7558], ["Al", 0.5876, 0.5647, 0.4958], ["Al", 0.8576, 0.4752, 0.2586], ["Al", 0.7245, 0.3871, 0.5569], ["Al", 0.0534, 0.4083, 0.6732], ["O", 0.0004, 0.9113, 0.7182], ["Al", 0.3008, 0.1108, 0.6963], ["O", 0.3806, 0.3214, 0.5783], ["O", 0.5936, 0.7982, 0.6134], ["Si", 0.3216, 0.7988, 0.802], ["O", 0.1864, 0.4495, 0.3343], ["O", 0.1246, 0.3786, 0.4986], ["O", 0.739, 0.7393, 0.6776], ["O", 0.8821, 0.5687, 0.2057], ["O", 0.3755, 0.0803, 0.4218], ["Si", 0.5247, 0.1837, 0.3991], ["Si", 0.5894, 0.6947, 0.656], ["O", 0.8914, 0.4119, 0.4792], ["O", 0.3487, 0.8928, 0.5073], ["O", 0.3968, 0.2897, 0.6713], ["O", 0.6358, 0.6075, 0.4338], ["O", 0.3893, 0.094, 0.7477], ["O", 0.6926, 0.6627, 0.2403], ["H", 0.042, 0.6929, 0.2069], ["H", 0.4316, 0.977, 0.209], ["H", 0.8164, 0.602, 0.201], ["H", 0.5927, 0.6163, 0.2373], ["H", 0.5933, 0.2176, 0.9191], ["H", 0.6507, 0.815, 0.9058], ["H", 0.6991, 0.6381, 0.7393], ["H", 0.4047, 0.471, 0.8991]]}, "definitions": "The barrier for holes is the channel's valence edge less the insulator's, and that for electrons is the insulator's conduction edge less the channel's. By our own rule, the glass's valence edge passes over one filled level for every 20 anions, which in oxides usually puts it 0.2 to 0.7 eV under the highest, and with nitrogen can put it further. Its conduction edge passes over up to as many empty levels that are spread over fewer than ten atoms.", "run_times": ["r²SCAN and HSE06 on the channel in our DFT code, 2 runs (3 to 12 atoms): 8 to 30 s each on 16 vCPUs (AMD EPYC, Intel Xeon).", "melt, quench and vibrations of the glass with PET-MAD, 6 runs (112 atoms): 2,626 to 3,510 s each on 4 vCPUs (AMD EPYC).", "r²SCAN relaxation of the glass in our DFT code, 6 runs (112 atoms): 91 to 248 s each on 16 vCPUs (AMD EPYC, Intel Xeon).", "levels of the glass in our DFT code, once with HSE06 and twice with dielectric-dependent PBE0, 6 runs (112 atoms): 170 to 353 s each on 16 vCPUs (AMD EPYC, Intel Xeon).", "melt and quench of the film with PET-MAD, 16 runs (138 atoms): 815 to 1,371 s each on 4 vCPUs (Intel Xeon).", "relaxation of the sheet on the film with PET-MAD and D3, 16 runs (174 atoms): 247 to 867 s each on 4 vCPUs (AMD EPYC, Intel Xeon).", "r²SCAN+rVV10 relaxation of the stack in our DFT code, 16 runs (174 atoms): 50 to 108 s each on 16 vCPUs (AMD EPYC, Intel Xeon)."]}